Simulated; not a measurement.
{"subject": "A step of wet etching: the Si–H bond of SiH(GeH₃)₂–H, attacked in water by OH⁻, with 3 further water molecules", "context": "The cluster is a free molecule that stands for one site of SiGe, with no lattice to hold it. The etchant is met in TMAH, KOH and ammonia baths. Clusters and etchants are crossed systematically, so this needn't be a workable etch, and one step's rate isn't a film's etch rate.", "cluster_smiles": "[GeH3][SiH:1]([GeH3])[H:2]", "etchant_smiles": "[OH-:3]", "numbered_atoms": "1 is the centre, 2 leaves it, and 3 or an atom like it attacks. Protons on N, O, S and halogens are free to move, so the names are of the starting forms.", "total_charge": -1, "method": {"search": "A learned potential (OrbMol-v2), with a correction for the solvent that we fitted to DFT, searched at random for the complexes, intermediates and saddles, with protons passing directly or by way of the other molecules. It kept only paths on which the named etchant breaks the named bond, though a water may bind the centre too, and which leave the cluster's other bonds whole. So an attack by another of the molecules, on another bond or on a capping group may be faster. Most of that search ran on a quicker network that we taught to copy the potential, which then refined the lowest. All structures are closed shells, so no path by way of radicals, or of the solid's own electrons and holes, was searched.", "structures_and_vibrations": "B3LYP-D4 in PySCF, in a C-PCM continuum of water with SMD's radii (but at least 2 Å for metals), then converged the lowest candidates, followed each saddle downhill to both its ends by relaxations in short steps, and gave the vibrations, by differences of its forces. Its basis is def2-SVP on H to F, and def2-TZVP on heavier atoms without the main groups' f functions, with diffuse functions on N, chalcogens and halogens. Every structure, vibration and energy here is from DFT or beyond. ", "energies": "Final energies are single points by PySCF, in the def2-TZVPD basis with density fitting, in SMD's continuum of water at 25 °C, with SMD18's radii for Br and I and at least 2 Å for each metal. Elements past Kr have def2's scalar-relativistic core potentials, and there is no other relativity, no spin–orbit coupling and no counterpoise correction. The second continuum is C-PCM, with 1.2 times the van der Waals radii (1.32 Å for H, and at least 2.4 Å for metals) and no surface tensions. The values in a vacuum are on the same structures. There most ions with two or more negative charges don't bind their last electrons, which only the basis holds in. CCSD(T) is a composite estimate of its basis limit in a vacuum, with ωB97M-V's solvation energy added: Hartree–Fock in quadruple zeta, MP2's correlation extrapolated from triple and quadruple zeta (both by PySCF), and Psi4's DLPNO-CCSD(T) less its local MP2 in triple zeta, with its normal cut-offs, but for a tight one on pairs and looser ones on triples. The bases are jun-cc-pV(n+d)Z for H, B to F and Al to Cl, cc-pwCVnZ for the d block, and aug-cc-pwCVnZ less its highest diffuse shell for the heavier p block, with core potentials from Cu on. The d block's outer cores and the heavier p block's d shells are correlated, and other cores are frozen. On 14 small reactions of ours, the local approximation was 0.014 eV (0.6% of their mean size) from canonical CCSD(T) on average, and at most 0.04 eV (3%), and bound every complex a little too weakly.", "charges_and_bond_orders": "Charges, Wiberg's bond orders (both in intrinsic atomic orbitals) and frontier levels are ωB97M-V's in SMD. Atoms are numbered by their lines in that point's own structure, and angles are in degrees.", "free_energies": "A free energy adds to each method's energy the zero-point and thermal terms of a rigid rotor and harmonic oscillator, with Grimme's free-rotor entropy for soft modes, at 1 mol/L. Each state is the lowest arrangement that was found for it, with no symmetry number or entropy of conformers, so values are for one bond. Changes of conformer and of hydrogen bonds, the moves of protons away from an intermediate's centre or within the reactants' and products' complexes, and a metal's uptake of water are all taken to be fast.", "barriers_and_rates": "The barrier is the largest rise in free energy along the path, from the separate reactants, their complex, or any intermediate that is reached before that rise's top. B3LYP-D4, with estimated thermal terms, judges which minima off the path are so reached. But where such a minimum seemed deep enough to raise the barrier, and its way in lay within about 30 kJ/mol of that top, ωB97M-V at 25 °C settles it for all methods. Every method's barrier is along the path that is lowest by ωB97M-V, which needn't be its own lowest. Rates are Eyring's, with no tunnelling or recrossing. The continuum is that of pure water at 25 °C at every temperature, which is a rough stand-in for a hot or concentrated bath, and its own entropy is counted in the energy. Bringing molecules together costs a gas's entropy here, so a barrier from the separate reactants probably grows too fast with temperature, by roughly 15 kJ/mol in 100 K, and these rates give no reliable activation energy."}, "known_errors": "These calculations missed their check against measurements, in every method. On 31 measured rates of molecules in water, ωB97M-V's barriers are 13 kJ/mol (17%) off on average, which is over a hundredfold in rate. It orders 49 of 53 clearly different pairs of molecules' rates rightly, but its differences are about as far off as the measured ones are large. Against 19 etch rates of Si, Ge and their compounds, each taken as one site's barrier, it's 27 kJ/mol (30%) off, and orders only 16 of 21 clear pairs rightly, so it doesn't predict selectivities. Its 22 activation energies are 30 kJ/mol (51%) too low on average. No molecule tested an oxidation, fluoride's attack on Si, or any bond of Si or Ge but Si–O, and nothing tested HfO₂, ZrO₂, a low-k film or any III–V compound but AlN. For Si–Si and Si–H bonds, ωB97M-V's barriers are 4 kJ/mol (5%) off on average against five etch rates of silicon, in baths with no oxidant. Water's own path also runs in such a bath, so a barrier above water's doesn't mean that this etchant slows the step. In our own tests, three new searches in place of the one, with an earlier and less thorough way of following them up, moved 102 barriers by 4 kJ/mol (6%) on average, 13 of them by over 10, and by at most 26. Converging and vibrating the structures again in a triple-zeta basis on every atom moved 21 smaller cases' barriers by 1.2 kJ/mol (1.4%) on average, and by at most 4. The forces leave out the grid's response. Adding it, on a finer grid, moved 34 structures' free energies by 0.3 kJ/mol on average (0.4% of a typical barrier), and by at most 3.", "separate_reactants": {"about": "The zero of every level is the cluster alone at 1 mol/L, and the etchant together with its waters at 1 mol/L, each in the continuum.", "cluster": {"centre": "Si2", "centre's_charge": 0.28, "centre's_neighbours": [{"atoms": "Si2–H7", "group": "H, which leaves", "length_ang": 1.488, "bond_order": 0.96, "charge": -0.12}, {"atoms": "Si2–Ge1", "group": "GeH₃", "length_ang": 2.391, "bond_order": 1.0, "charge": 0.23, "angle_from_the_leaving_atom": 110}, {"atoms": "Si2–Ge3", "group": "GeH₃", "length_ang": 2.39, "bond_order": 1.0, "charge": 0.23, "angle_from_the_leaving_atom": 110}, {"atoms": "Si2–H8", "group": "H", "length_ang": 1.488, "bond_order": 0.96, "charge": -0.12, "angle_from_the_leaving_atom": 108}], "highest_filled_eV": -9.557, "lowest_empty_eV": 1.316}, "etchant_with_its_waters": {"molecules": "OH⁻ + 3 H₂O", "highest_filled_eV": -9.85}}, "mechanism": "associative: the centre takes a new group, and the bond breaks afterwards", "lowest_path_found": [{"point": "the reactants' complex", "molecules": "Ge₂SiH₈ + OH⁻ + 3 H₂O", "free_energy_at_25_C_kJ_per_mol": {"ωB97M-V": 31.4, "PBE0-D3(BJ)": 31.3, "r²SCAN-D4": 30.9, "LC-ωPBE-D3(BJ)": 32.2, "CCSD(T)": 33.4, "ωB97M-V in C-PCM": 41.9}, "energy_without_thermal_terms_by_ωB97M-V_kJ_per_mol": -21.8, "centre": "Si2", "centre's_charge": 0.28, "centre's_neighbours": [{"atoms": "Si2–H4", "group": "H, which leaves", "length_ang": 1.485, "bond_order": 0.96, "charge": -0.12}, {"atoms": "Si2–Ge1", "group": "GeH₃", "length_ang": 2.389, "bond_order": 1.0, "charge": 0.23, "angle_from_the_leaving_atom": 110}, {"atoms": "Si2–Ge3", "group": "GeH₃", "length_ang": 2.389, "bond_order": 1.0, "charge": 0.23, "angle_from_the_leaving_atom": 110}, {"atoms": "Si2–H12", "group": "H", "length_ang": 1.489, "bond_order": 0.96, "charge": -0.12, "angle_from_the_leaving_atom": 108}]}, {"point": "saddle 1", "what": "Between the two ends of its descents, Si2–O6 forms.", "unstable_mode_per_cm": "120i", "that_mode_mostly_changes": ["Si2–O6"], "free_energy_at_25_C_kJ_per_mol": {"ωB97M-V": 53.3, "PBE0-D3(BJ)": 57.8, "r²SCAN-D4": 53.2, "LC-ωPBE-D3(BJ)": 60.6, "CCSD(T)": 60.0, "ωB97M-V in C-PCM": 44.9}, "energy_without_thermal_terms_by_ωB97M-V_kJ_per_mol": -14.1, "centre": "Si2", "centre's_charge": 0.37, "centre's_neighbours": [{"atoms": "Si2–H4", "group": "H, which leaves", "length_ang": 1.528, "bond_order": 0.85, "charge": -0.23}, {"atoms": "Si2–Ge1", "group": "GeH₃", "length_ang": 2.385, "bond_order": 0.98, "charge": 0.21, "angle_from_the_leaving_atom": 100}, {"atoms": "Si2–Ge3", "group": "GeH₃", "length_ang": 2.388, "bond_order": 0.98, "charge": 0.22, "angle_from_the_leaving_atom": 99}, {"atoms": "Si2–O6", "group": "OH", "length_ang": 2.342, "bond_order": 0.16, "charge": -0.9, "hydrogen_bonds_accepted": 2, "angle_from_the_leaving_atom": 179}, {"atoms": "Si2–H12", "group": "H", "length_ang": 1.485, "bond_order": 0.94, "charge": -0.14, "angle_from_the_leaving_atom": 99}]}, {"point": "intermediate 1", "what": "an adduct", "molecules": "Ge₂SiH₉O⁻ + 3 H₂O", "free_energy_at_25_C_kJ_per_mol": {"ωB97M-V": 23.6, "PBE0-D3(BJ)": 28.8, "r²SCAN-D4": 25.9, "LC-ωPBE-D3(BJ)": 39.4, "CCSD(T)": 25.6, "ωB97M-V in C-PCM": 13.9}, "energy_without_thermal_terms_by_ωB97M-V_kJ_per_mol": -40.2, "centre": "Si2", "centre's_charge": 0.65, "centre's_neighbours": [{"atoms": "Si2–H4", "group": "H, which leaves", "length_ang": 1.49, "bond_order": 0.9, "charge": -0.17}, {"atoms": "Si2–Ge1", "group": "GeH₃", "length_ang": 2.678, "bond_order": 0.61, "charge": -0.09, "angle_from_the_leaving_atom": 85}, {"atoms": "Si2–Ge3", "group": "GeH₃", "length_ang": 2.39, "bond_order": 0.95, "charge": 0.16, "angle_from_the_leaving_atom": 121}, {"atoms": "Si2–O7", "group": "OH", "length_ang": 1.818, "bond_order": 0.45, "charge": -0.88, "hydrogen_bonds_accepted": 2, "angle_from_the_leaving_atom": 95}, {"atoms": "Si2–H12", "group": "H", "length_ang": 1.49, "bond_order": 0.9, "charge": -0.17, "angle_from_the_leaving_atom": 117}]}, {"point": "saddle 2", "what": "Between the two ends of its descents, Si2–H4 breaks.", "unstable_mode_per_cm": "201i", "that_mode_mostly_changes": ["Si2–H4"], "free_energy_at_25_C_kJ_per_mol": {"ωB97M-V": 71.3, "PBE0-D3(BJ)": 70.4, "r²SCAN-D4": 67.6, "LC-ωPBE-D3(BJ)": 78.9, "CCSD(T)": 80.7, "ωB97M-V in C-PCM": 69.4}, "energy_without_thermal_terms_by_ωB97M-V_kJ_per_mol": 8.5, "centre": "Si2", "centre's_charge": 0.72, "centre's_neighbours": [{"atoms": "Si2–H4", "group": "H, which leaves", "length_ang": 2.345, "bond_order": 0.16, "charge": -0.47}, {"atoms": "Si2–Ge1", "group": "GeH₃", "length_ang": 2.391, "bond_order": 0.94, "charge": 0.18, "angle_from_the_leaving_atom": 80}, {"atoms": "Si2–Ge3", "group": "GeH₃", "length_ang": 2.391, "bond_order": 0.94, "charge": 0.18, "angle_from_the_leaving_atom": 79}, {"atoms": "Si2–O7", "group": "OH", "length_ang": 1.684, "bond_order": 0.72, "charge": -0.92, "hydrogen_bonds_accepted": 0, "angle_from_the_leaving_atom": 74}, {"atoms": "Si2–H12", "group": "H", "length_ang": 1.503, "bond_order": 0.85, "charge": -0.19, "angle_from_the_leaving_atom": 172}]}, {"point": "intermediate 2", "what": "an intermediate with the bond broken and a new group on the centre", "molecules": "Ge₂SiH₈O + H⁻ + 3 H₂O", "free_energy_at_25_C_kJ_per_mol": {"ωB97M-V": 60.0, "PBE0-D3(BJ)": 56.2, "r²SCAN-D4": 50.6, "LC-ωPBE-D3(BJ)": 66.8, "CCSD(T)": 66.5, "ωB97M-V in C-PCM": 60.0}, "energy_without_thermal_terms_by_ωB97M-V_kJ_per_mol": 0.7, "centre": "Si2", "centre's_charge": 0.78, "centre's_neighbours": [{"atoms": "Si2–H4", "group": "H, which leaves", "length_ang": 3.48, "bond_order": 0, "charge": -0.51}, {"atoms": "Si2–Ge1", "group": "GeH₃", "length_ang": 2.399, "bond_order": 0.94, "charge": 0.16, "angle_from_the_leaving_atom": 87}, {"atoms": "Si2–Ge3", "group": "GeH₃", "length_ang": 2.4, "bond_order": 0.93, "charge": 0.17, "angle_from_the_leaving_atom": 101}, {"atoms": "Si2–O7", "group": "OH", "length_ang": 1.649, "bond_order": 0.8, "charge": -0.95, "hydrogen_bonds_accepted": 0, "angle_from_the_leaving_atom": 36}, {"atoms": "Si2–H12", "group": "H", "length_ang": 1.49, "bond_order": 0.92, "charge": -0.15, "angle_from_the_leaving_atom": 141}]}, {"point": "saddle 3", "what": "Between the two ends of its descents, H20 moves from O7 to H4.", "unstable_mode_per_cm": "1055i", "that_mode_mostly_changes": ["H4–H20", "O7–H20"], "free_energy_at_25_C_kJ_per_mol": {"ωB97M-V": 57.8, "PBE0-D3(BJ)": 52.9, "r²SCAN-D4": 43.9, "LC-ωPBE-D3(BJ)": 65.2, "CCSD(T)": 63.6, "ωB97M-V in C-PCM": 57.3}, "energy_without_thermal_terms_by_ωB97M-V_kJ_per_mol": 6.8, "note": "By ωB97M-V, with the thermal terms, it lies under a neighbouring minimum, and so is no barrier from that side.", "centre": "Si2", "centre's_charge": 0.8, "centre's_neighbours": [{"atoms": "Si2–H4", "group": "H, which leaves", "length_ang": 3.415, "bond_order": 0, "charge": -0.43}, {"atoms": "Si2–Ge1", "group": "GeH₃", "length_ang": 2.403, "bond_order": 0.92, "charge": 0.15, "angle_from_the_leaving_atom": 91}, {"atoms": "Si2–Ge3", "group": "GeH₃", "length_ang": 2.403, "bond_order": 0.92, "charge": 0.15, "angle_from_the_leaving_atom": 101}, {"atoms": "Si2–O7", "group": "OH", "length_ang": 1.632, "bond_order": 0.85, "charge": -1.0, "hydrogen_bonds_accepted": 0, "angle_from_the_leaving_atom": 34}, {"atoms": "Si2–H12", "group": "H", "length_ang": 1.494, "bond_order": 0.91, "charge": -0.16, "angle_from_the_leaving_atom": 142}], "other_changing_bonds": [{"atoms": "H4–H20", "length_ang": 1.086, "bond_order": 0.42}, {"atoms": "O7–H20", "length_ang": 1.161, "bond_order": 0.46}]}, {"point": "the products' complex", "molecules": "Ge₂SiH₇O⁻ + H₂ + 3 H₂O", "free_energy_at_25_C_kJ_per_mol": {"ωB97M-V": -58.2, "PBE0-D3(BJ)": -49.6, "r²SCAN-D4": -61.7, "LC-ωPBE-D3(BJ)": -52.2, "CCSD(T)": -61.9, "ωB97M-V in C-PCM": -62.8}, "energy_without_thermal_terms_by_ωB97M-V_kJ_per_mol": -91.9, "centre": "Si2", "centre's_charge": 0.81, "centre's_neighbours": [{"atoms": "Si2–H4", "group": "H₂, which leaves", "length_ang": 3.78, "bond_order": 0, "charge": 0.0}, {"atoms": "Si2–Ge1", "group": "GeH₃", "length_ang": 2.405, "bond_order": 0.92, "charge": 0.14}, {"atoms": "Si2–Ge3", "group": "GeH₃", "length_ang": 2.405, "bond_order": 0.92, "charge": 0.14}, {"atoms": "Si2–O7", "group": "O", "length_ang": 1.614, "bond_order": 0.91, "charge": -1.03, "hydrogen_bonds_accepted": 3}, {"atoms": "Si2–H12", "group": "H", "length_ang": 1.5, "bond_order": 0.88, "charge": -0.19}], "imaginary_modes_counted_as_real_per_cm": ["35i"]}], "barrier": {"at_25_C_kJ_per_mol": {"ωB97M-V": 71.3, "PBE0-D3(BJ)": 70.4, "r²SCAN-D4": 67.6, "LC-ωPBE-D3(BJ)": 78.9, "CCSD(T)": 80.7, "ωB97M-V in C-PCM": 69.4}, "range_over_the_methods_kJ_per_mol": 13.1, "that_range_as_percent_of_ωB97M-V's_barrier": 18, "by_ωB97M-V_it_runs": "from the separate reactants to saddle 2", "its_parts_by_ωB97M-V_kJ_per_mol": {"energy_in_a_vacuum": -54.8, "the_continuum": 63.4, "zero_point_energy": 6.5, "thermal_enthalpy": -2.9, "minus_T_times_entropy": 59.2}, "the_same_rise_by_the_structures'_B3LYP-D4_kJ_per_mol": 95.6}, "rates": [{"celsius": 25, "barrier_by_ωB97M-V_kJ_per_mol": 71.3, "log10_of_the_rate_per_second_with_1_mol_per_L_of_etchant": {"ωB97M-V": 0.3, "PBE0-D3(BJ)": 0.5, "r²SCAN-D4": 1.0, "LC-ωPBE-D3(BJ)": -1.0, "CCSD(T)": -1.3, "ωB97M-V in C-PCM": 0.6}, "log10_of_the_dilute_rate_constant_from_the_separate_reactants_by_ωB97M-V_L_per_mol_s": 0.3}, {"celsius": 80, "barrier_by_ωB97M-V_kJ_per_mol": 81.9, "log10_of_the_rate_per_second_with_1_mol_per_L_of_etchant": {"ωB97M-V": 0.7, "PBE0-D3(BJ)": 0.9, "r²SCAN-D4": 1.3, "LC-ωPBE-D3(BJ)": -0.4, "CCSD(T)": -0.6, "ωB97M-V in C-PCM": 1.0}}], "net_reaction": {"about": "That bond's reaction with the neutral reagent, between separate molecules in the continuum with no explicit water, each at 1 mol/L but for water, which is pure. Against eight measured equilibria, ωB97M-V's net reactions are 28 kJ/mol (109%) too favourable for the four in which HF replaces a borate's OH, and 6 (47%) off on average for the rest.", "smiles": "O + [GeH3][SiH2][GeH3] >> O[SiH]([GeH3])[GeH3] + [H][H]", "free_energy_at_25_C_kJ_per_mol": {"ωB97M-V": -44.1, "PBE0-D3(BJ)": -37.1, "r²SCAN-D4": -49.0, "LC-ωPBE-D3(BJ)": -40.0, "CCSD(T)": -42.7, "ωB97M-V in C-PCM": -51.6}, "energy_without_thermal_terms_by_ωB97M-V_kJ_per_mol": -31.4}, "other_saddles_or_held_points": {"about": "These are the structures' own B3LYP-D4 energies, with no thermal terms, above the reactants' complex. None is on the paths above.", "list": [{"between": ["the products' complex", "intermediate 1"], "is_a_saddle": true, "energy_kJ_per_mol": 71.2, "changing_bonds_ang": ["Si–H 2.17", "H–H 1.03", "O–H 1.22"]}]}, "starts_in_the_search": 8182, "series": ["Si–H, with H or GeH₃ on the centre, in which what changes is the number of GeH₃ groups on the centre", "MH–H with two M′H₃ groups, in which what changes is the elements M and M′", "SiH(GeH₃)₂–H with each etchant"], "structures_ang": {"the separate cluster": ["Ge -1.961 -0.333 0.190", "Si 0.163 0.576 0.803", "Ge 1.845 -0.081 -0.761", "H -2.370 0.162 -1.212", "H -1.897 -1.874 0.157", "H -3.062 0.081 1.189", "H 0.534 0.108 2.167", "H 0.075 2.062 0.844", "H 1.973 -1.617 -0.805", "H 3.225 0.506 -0.394", "H 1.476 0.410 -2.177"], "the reactants' complex": ["Ge 1.079 -2.179 -1.182", "Si -0.965 -0.969 -1.441", "Ge -0.589 1.215 -2.331", "H -1.684 -0.880 -0.145", "O -0.153 0.635 2.416", "O 1.922 1.350 0.985", "O -1.876 2.135 1.149", "O 0.042 -1.964 2.464", "H 2.004 -1.507 -0.150", "H 1.827 -2.242 -2.531", "H 0.809 -3.626 -0.718", "H -1.835 -1.715 -2.393", "H 0.229 2.091 -1.358", "H -1.922 1.944 -2.606", "H 0.193 1.125 -3.658", "H -0.036 0.989 3.309", "H 1.118 1.079 1.544", "H 1.561 1.501 0.099", "H -1.358 2.570 0.456", "H -1.204 1.556 1.647", "H -0.026 -0.948 2.453", "H 0.863 -2.160 1.992"], "saddle 1": ["Ge 1.316 0.914 -2.561", "Si 0.113 1.876 -0.740", "Ge 0.925 1.318 1.435", "H 0.612 3.318 -0.824", "O -2.577 -0.505 1.155", "O -0.698 -0.318 -0.615", "O 0.818 -2.245 0.220", "O -1.040 -2.561 2.303", "H 2.172 1.938 -3.354", "H 0.382 0.235 -3.592", "H 2.291 -0.180 -2.067", "H -1.339 2.133 -0.913", "H 1.494 2.556 2.176", "H 2.087 0.300 1.347", "H -0.138 0.695 2.365", "H -3.363 -0.846 0.704", "H -1.080 -0.534 -1.478", "H -1.867 -0.409 0.423", "H 0.249 -1.479 -0.151", "H 1.623 -1.814 0.545", "H -1.661 -1.865 1.988", "H -0.320 -2.528 1.633"], "intermediate 1": ["Ge 2.713 1.621 1.946", "Si 0.933 -0.159 1.031", "Ge 0.222 1.509 -0.526", "H 2.130 -1.000 0.748", "O -2.875 -0.633 0.379", "O -2.994 -1.427 -2.330", "O -0.263 -1.387 0.428", "O -0.215 -1.942 -2.234", "H 2.254 2.976 2.622", "H 3.861 2.179 1.011", "H 3.603 1.042 3.120", "H 0.418 -0.160 2.429", "H 1.416 1.961 -1.402", "H -0.251 2.774 0.232", "H -0.922 1.127 -1.503", "H -2.873 0.334 0.437", "H -3.069 -1.117 -1.400", "H -2.036 -1.624 -2.416", "H -1.916 -0.889 0.439", "H -0.215 -2.233 0.902", "H -0.187 -1.740 -1.261", "H 0.265 -1.210 -2.650"], "saddle 2": ["Ge -0.824 1.755 -1.015", "Si -1.637 0.754 0.998", "Ge -2.341 -1.502 0.633", "H 0.438 -0.319 0.795", "O 3.187 -0.466 -1.696", "O 2.498 1.069 0.575", "O -0.804 1.074 2.425", "O 1.150 -2.134 -0.721", "H 0.284 2.796 -0.720", "H -1.938 2.514 -1.787", "H -0.228 0.715 -1.988", "H -2.894 1.513 1.321", "H -3.886 -1.662 0.647", "H -1.788 -2.459 1.715", "H -1.856 -2.030 -0.737", "H 3.062 0.172 -0.958", "H 1.662 0.513 0.688", "H 2.161 1.941 0.315", "H 2.490 -1.133 -1.508", "H 0.062 0.626 2.356", "H 0.842 -1.408 -0.087", "H 0.361 -2.329 -1.250"], "intermediate 2": ["Ge -0.969 1.676 -0.925", "Si -1.683 0.553 1.071", "Ge -2.704 -1.524 0.437", "H 1.635 -0.409 1.489", "O 2.776 -0.260 -2.030", "O 2.705 1.461 0.214", "O -0.477 0.367 2.180", "O 1.276 -2.003 -0.401", "H -0.073 2.899 -0.614", "H -2.197 2.188 -1.713", "H -0.175 0.746 -1.864", "H -2.735 1.387 1.715", "H -3.968 -1.272 -0.418", "H -3.129 -2.370 1.660", "H -1.754 -2.400 -0.413", "H 2.224 -0.947 -1.595", "H 2.257 0.740 0.755", "H 2.021 2.139 0.103", "H 2.817 0.439 -1.341", "H 0.454 0.015 1.861", "H 1.383 -1.378 0.380", "H 0.318 -2.045 -0.549"], "saddle 3": ["Ge -0.667 1.922 -0.782", "Si -1.830 0.632 0.879", "Ge -2.788 -1.262 -0.248", "H 1.120 -0.704 1.964", "O 2.966 -0.174 -1.469", "O 2.754 1.118 1.073", "O -0.917 0.219 2.168", "O 1.227 -1.911 -0.249", "H 0.312 1.076 -1.624", "H 0.145 3.091 -0.175", "H -1.683 2.543 -1.773", "H -2.975 1.474 1.337", "H -3.798 -0.824 -1.336", "H -3.540 -2.213 0.716", "H -1.717 -2.121 -0.965", "H 2.466 0.376 -2.090", "H 2.120 0.467 1.460", "H 2.907 0.767 0.170", "H 2.304 -0.825 -1.125", "H 0.133 -0.258 2.036", "H 1.138 -1.456 0.635", "H 0.324 -1.937 -0.603"], "the products' complex": ["Ge 0.442 0.078 -2.684", "Si -0.857 -0.551 -0.760", "Ge -2.233 1.345 -0.215", "H 1.310 2.327 0.382", "O 0.034 0.459 2.677", "O -0.325 -3.390 1.624", "O 0.059 -1.036 0.477", "O 2.691 -0.797 0.221", "H 1.366 1.286 -2.396", "H -0.459 0.488 -3.875", "H 1.357 -1.063 -3.194", "H -1.801 -1.616 -1.233", "H -3.158 1.093 1.001", "H -3.155 1.742 -1.396", "H -1.394 2.600 0.126", "H 0.469 1.282 2.412", "H -0.671 -3.191 2.506", "H -0.194 -2.493 1.194", "H 0.042 -0.099 1.847", "H 1.940 2.263 0.806", "H 1.698 -0.887 0.315", "H 2.839 0.158 0.166"]}, "run_times": ["search by a learned potential (OrbMol-v2) plus a model of solvation, 4 runs (11 to 22 atoms): 15 to 1,415 s each on 16 vCPUs (AMD EPYC, Intel Xeon).", "convergence of saddles, with the descents to their ends, by B3LYP-D4 in C-PCM water, in PySCF, 4 runs (22 atoms): 493 to 922 s each on 8 vCPUs (AMD EPYC, Intel Xeon).", "relaxation of the lowest candidates by B3LYP-D4 in C-PCM water, in PySCF, 5 runs (22 atoms): 86 to 385 s each on 8 vCPUs (AMD EPYC, Intel Xeon).", "vibrations by B3LYP-D4 in C-PCM water, in PySCF, 7 runs (22 atoms): 398 to 491 s each on 16 vCPUs (AMD EPYC, Intel Xeon).", "relaxation of the lowest candidates by B3LYP-D4 in C-PCM water, in PySCF, 5 runs (2 to 12 atoms): 12 to 108 s each on 4 vCPUs (AMD EPYC).", "vibrations by B3LYP-D4 in C-PCM water, in PySCF, 5 runs (2 to 12 atoms): 4 to 295 s each on 4 vCPUs (AMD EPYC).", "search by a learned potential (OrbMol-v2) plus a model of solvation, 2 runs (2 to 3 atoms): 10 to 13 s each on 4 vCPUs (AMD EPYC).", "def2-TZVPD single points in PySCF, in four functionals in SMD water, and in ωB97M-V also in C-PCM and a vacuum, 12 runs (2 to 22 atoms): 5 to 513 s each on 4 vCPUs (AMD EPYC, Intel Xeon)."]}